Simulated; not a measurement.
{"property": "migration barrier of a dopant or an impurity", "host": "Pt", "host_structure": "fcc", "guest": "Mn", "defect": "Mn on a site of Pt, paired with a vacancy of Pt", "definition": "The highest point of the lowest path that was found on which the guest can travel without end in at least one direction, counted from the defect's lowest form (a form is a relaxed local minimum). As for diffusion in equilibrium, the path needn't pass through that form, though a guest that starts there has to get out of it first. Only paths on which the vacancy stays within 4.0 Å of the guest's site count, so the path has any way that the vacancy needs round the guest as well as their exchange. It leaves out the energy to form the vacancy.", "method": "Plane-wave PAW DFT in our DFT code, on the host's r²SCAN lattice, with the supercell fixed and all atoms free. Forms were relaxed from many starts and joined by climbing-image elastic bands, in r²SCAN at 420 eV, in 108 sites with 2×2×2 k-points. In all it took 9 relaxations and 9 bands in r²SCAN. r²SCAN's barrier is from single points on the deciding structures, at 520 eV with 4×4×4 k-points. The moments were free, from one start in which none was reversed. There is no zero-point, thermal, spin–orbit or added dispersion term.", "known_errors": "r²SCAN missed 10 measured activation energies of solutes in Cu and Al by 0.23 eV on average (at worst 0.56 too low). No other host was checked. The search can miss a lower form or path. A second one, with other random starts and twice the effort, moved 3 of 97 barriers by over 0.1 eV. VASP, on the same structures, came within 0.02 eV of 18 r²SCAN barriers of closed-shell defects in hosts with a gap, on average, and 0.11 at worst.", "doubts": ["Some of these results are doubtful; see the notes after them."], "migration_barrier_eV": {"r2SCAN": 1.24}, "r2SCAN_barrier_is_for_travel": "in all three dimensions", "highest_hop_in_which_the_guest_moves": {"top_over_the_lowest_form_eV": {"r2SCAN": 0.96}, "top_over_its_own_lower_end_in_r2SCAN_as_relaxed_eV": 0.89}, "diffusion_by_thermal_vacancies": {"about": "The activation energy is the formation energy, less the binding (positive if they attract), plus the migration barrier, all in r²SCAN.", "r2SCAN_vacancy_formation_eV": 0.58, "r2SCAN_binding_of_the_lowest_pair_eV": -0.02, "r2SCAN_activation_energy_eV": 1.85}, "directions": {"about": "These are r²SCAN's as relaxed, and those by extent count from form A. Directions and planes are in the conventional cell, and stand for their equivalents, which together may span more dimensions than one path does. All but the lowest had a lighter search, and so are upper bounds.", "r2SCAN_barriers_by_extent_of_travel_eV": {"in all three dimensions": 1.42}}, "path": {"about": "Structures and energies here are r²SCAN's as relaxed, before the final single points, and energies count from form A. A letter stands for all of a form's copies by symmetry, and a hop may be taken either way. Up to five of the lowest forms are listed, with those on the path. Other atoms than those named may lie well off their sites.", "forms": {"A": {"r2SCAN_energy_eV": 0.0, "is": "Mn on a site of Pt, with a site of Pt empty 3.9 Å from its own. Nearest to the guest are 12 Pt at 2.74 to 2.76 Å."}, "B": {"r2SCAN_energy_eV": 0.08, "is": "Mn on a site of Pt, with a site of Pt empty 2.8 Å from its own. Nearest to the guest are 11 Pt at 2.69 to 2.81 Å."}}, "hops": [{"hop": 1, "between": ["B", "A"], "largest_moves": "Pt by 2.6 Å", "r2SCAN_energies_along_it_eV": [0.08, 0.4, 1.16, 1.42, 1.14, 0.28, 0.0], "is_the_highest": true}, {"hop": 2, "between": ["B", "B"], "largest_moves": "Mn by 2.6 Å", "r2SCAN_energies_along_it_eV": [0.08, 0.33, 0.77, 0.97, 0.77, 0.33, 0.08]}], "a_sequence_of_hops_that_repeats": [1, 2, 1], "at_the_highest_saddle": "Nearest to the guest are 12 Pt at 2.68 to 2.94 Å."}, "r2SCAN_as_relaxed_by_sites_in_the_supercell_eV": {"108": 1.42}, "structures": {"about": "The cells are the host's r²SCAN ones. The atoms are those within 4.5 Å of the guest, in Å from it, as r²SCAN relaxed them. The saddle needn't lie beside the lowest form.", "space_group": "Fm-3m (225)", "conventional_cell_ang": [[3.94, 0.0, 0.0], [0.0, 3.94, 0.0], [0.0, 0.0, 3.94]], "supercell_ang": [[0.0, 0.0, 11.82], [11.82, 0.0, 0.0], [0.0, 11.82, 0.0]], "lowest_form": ["Mn 0.00 0.00 0.00", "Pt -0.01 -1.93 -1.94", "Pt -0.01 1.94 1.93", "Pt -0.01 -1.93 1.94", "Pt -0.01 1.94 -1.94", "Pt -1.99 -1.90 0.00", "Pt -1.99 1.90 0.00", "Pt -1.99 0.00 1.90", "Pt -1.99 0.00 -1.90", "Pt 1.96 0.00 -1.95", "Pt 1.96 1.95 0.00", "Pt 1.96 -1.95 0.00", "Pt 1.96 0.00 1.95", "Pt 0.01 -3.95 0.00", "Pt 0.01 0.00 -3.95", "Pt 0.01 0.00 3.95", "Pt 0.01 3.95 0.00", "Pt 3.96 0.00 0.00"], "highest_saddle": ["Mn 0.00 0.00 0.00", "Pt 1.91 -1.88 0.00", "Pt -0.07 1.84 -1.96", "Pt -0.07 1.84 1.96", "Pt -2.03 1.84 0.00", "Pt 1.80 -0.11 2.13", "Pt 1.80 -0.11 -2.13", "Pt -0.10 -2.03 -1.94", "Pt -0.10 -2.03 1.94", "Pt -2.05 -0.08 -1.95", "Pt -2.05 -0.08 1.95", "Pt -2.04 -2.00 0.00", "Pt 2.81 0.86 0.00", "Pt -0.03 3.75 0.00", "Pt -0.17 -0.10 -3.99", "Pt -0.17 -0.10 3.99", "Pt -0.08 -4.01 0.00", "Pt -4.08 -0.07 0.00"]}, "notes_on_the_results": {"doubts": ["In r²SCAN the guest polarises the host, so that the supercell has 16 Bohr magnetons at the lowest form, and 8 at the saddle. The barrier is between those two states."]}, "warnings_in_any_run_including_those_set_aside": {"cutoff_below_recommended": "The cutoff of 420 eV is below the recommended 500 eV."}, "run_times": ["a stretch of the search, which is many r²SCAN relaxations and elastic bands, in our DFT code, 2 runs (107 atoms): 3,187 to 6,097 s each on 32 vCPUs (AMD EPYC).", "r²SCAN single point, at the higher cutoff and on the finer mesh, in our DFT code, 5 runs (107 atoms): 496 to 579 s each on 16 vCPUs (AMD EPYC).", "r²SCAN single point, at the higher cutoff and on the finer mesh, in our DFT code, 10 runs (107 atoms): 1,071 to 4,268 s each on 32 vCPUs (AMD EPYC, Intel Xeon).", "r²SCAN relaxation and single point of a cell without the pair, in our DFT code, 3 runs (107 to 108 atoms): 673 to 891 s each on 16 vCPUs (AMD EPYC).", "r²SCAN relaxation and single point of a cell without the pair, in our DFT code, 2 runs (108 atoms): 1,341 to 2,136 s each on 32 vCPUs (AMD EPYC, Intel Xeon)."]}